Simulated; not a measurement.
{"formula": "LaCu2Si2", "space_group": "I4/mmm", "property": "surface energy and work function", "of": {"face": "(0 0 1)", "termination": "half a plane of La, with Si at 1.22 Å beneath it as cut"}, "method": {"name": "r²SCAN on a slab", "program": "dft", "known_error": "In our r²SCAN tests, work functions were 0.2 eV too low on average and up to 0.7 (37 faces of 16 crystals), and five elements' mean surface energies within 21% of measurement; compounds' are untested."}, "notes": ["The surface stress is rough: in our test on one face of a metal, it went from 0.8 to 1.9 N/m with the mesh and the thickness.", "The cut leaves half of one plane on each side, and a face that ends in a whole plane can have very different values.", "The cut breaks 23.2 La–Cu (3.23 Å), 23.2 La–Si (3.18 Å) and 5.8 Si–Si (2.44 Å) bonds per nm², for the two new faces together.", "The slab is bare and stoichiometric. A learned potential (PET-OMat) chose its cut and starting positions, from which r²SCAN relaxed it. A reconstruction may have been missed, and no other thickness was tried."], "caution": "The crystal's structure or ground state is in some doubt; see the notes after the results.", "structure": {"cell": {"a": 4.153, "c": 9.875}, "sites": [["La", "2a", 0, 0, 0], ["Cu", "4d", 0, 0.5, 0.25], ["Si", "4e", 0, 0, 0.3765]], "relaxed_in": "r²SCAN", "starting_structure": "a calculated one from the Materials Project", "slab": {"atoms": 30, "thickness_A": 14.8, "surface_cell": {"a": 4.15, "b": 8.31, "gamma": 90.0}}}, "values": {"surface_energy_J_per_m2": 1.7, "work_function_eV": 2.48, "tensile_surface_stress_averaged_over_directions_N_per_m": 0.7, "outer_atoms_move_out_from_slab_middle_A": {"La": -0.3}}, "ground_state": {"method": "r²SCAN", "program": "dft", "energy_above_hull_meV_per_atom": 0, "magnetic_order": "none"}, "notes_on_the_results": {"notes": ["The remaining notes are on the crystal's structure and ground state.", "Learned potentials relaxed some other structures of this formula and put them higher, and DFT didn't calculate them, so one may still be lower."]}, "run_times": {"this_property": ["The learned potential PET-OMat, first guess at the structure, which DFT may not use (5 atoms): 9 s on 4 vCPUs (AMD EPYC).", "The learned potential PET-OMat, screening and relaxations of candidate slabs, 3 runs (at most 112 atoms): from 30 s (1 face) to 1.9 min (13 faces) on 16 vCPUs (AMD EPYC), summing to 3.0 min.", "r²SCAN relaxation in a fixed cell, 4 runs (cell with vacuum): from 25 s (30 atoms, 45 k-points, 5 steps) to 63 s (40 atoms, 35 k-points, 5 steps) on 16 vCPUs (AMD EPYC), summing to 3.1 min.", "r²SCAN single point, 6 runs: from 20 s (10 atoms, 1,372 k-points) to 73 s (40 atoms, 70 k-points, cell with vacuum) on 16 vCPUs (AMD EPYC), summing to 4.5 min.", "r²SCAN single point, 2 runs (5 atoms): 42 s (3,332 k-points) and 58 s (2,548 k-points) on 4 vCPUs (AMD EPYC).", "Together these used 3.0 vCPU-hours.", "These runs were for 4 cuts of its faces together."]}}